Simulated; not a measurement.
{"formula": "HoAsSe", "space_group": "Pnma", "property": "a calculation that gave no result", "of": {"calculation": "the study of a defect", "settings": {"put": "vacancy", "on": "As", "light": true}}, "method": {"name": "the study of a defect, for the crystal as relaxed in r²SCAN", "program": "our DFT code"}, "notes": ["The remaining notes are on the crystal's structure and ground state.", "Ho is calculated as trivalent, with its 4f electrons held in the core, so their moment and levels are left out. Its PAW file is pslibrary's, regenerated with an added f projector that was set by agreement with VASP."], "caution": "The crystal's structure or ground state is in some doubt; see the notes after the results.", "structure": {"cell": {"a": 17.392, "b": 3.876, "c": 3.91}, "sites": [["Ho", "4c", 0.1397, 0.25, 0.2356], ["As", "4c", 0.0017, 0.25, 0.7141], ["Se", "4c", 0.3125, 0.25, 0.2377]], "relaxed_in": "r²SCAN", "starting_structure": "a calculated one from the Materials Project"}, "ground_state": {"method": "r²SCAN", "program": "our DFT code", "energy_above_hull_meV_per_atom": 0, "magnetic_order_without_4f_moments": "none"}, "notes_on_the_results": {"notes": ["The crystal has no gap in HSE06, so its defects have no levels.", "The remaining notes are on the crystal's structure and ground state.", "Only estimates put some other structures of this formula higher, so one may still be lower. They rest partly on a stored DFT result in VASP's r²SCAN, shifted by a fit to the scale of our DFT code's r²SCAN, and partly on a structure that a learned potential relaxed, and DFT didn't.", "The ground state's bands, in r²SCAN, touch or overlap only slightly, and that functional can close a real gap."]}, "run_times": {"this_calculation": ["Our DFT code, r²SCAN single point (12 atoms, 32 k-points): 21 s on 4 vCPUs (AMD EPYC 7R43).", "Our DFT code, HSE06 single point with band energies (12 atoms, 50 k-points, bands at 9 k-points): 5.0 min on 16 vCPUs (AMD EPYC).", "Together these used 81 vCPU-minutes."]}}